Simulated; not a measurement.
{"case": "Ga in place of Si at the interface of Y₃Si₅(0001) on Si(111)", "method": "The results below are calculated by density functional theory, and not measured. Each follows the name of its functional. The learned potential PET-MAD relaxed 219 starting structures. From its lowest and displacements of the best, r²SCAN in our DFT code (PAW, 500 eV, Gaussian smearing of 0.1 eV) relaxed 24 to 0.02 eV/Å on a shifted 3×2 k-mesh, and gave the listed sites' values on 6×4. The slab has a dipole correction. Its two ends are held, at the distance that PET-MAD's relaxation or else the clean cell gave, unless r²SCAN's stress across it was over 0.3 GPa and so reset that. HSE06, also in our DFT code, ran on the whole cell at r²SCAN's structures. Its value is its difference from r²SCAN on 4×3, added to r²SCAN's. Taking that on 3×2 instead moves the energies and shifts that are given by up to 0.01 eV. For 5 of HSE06's sites our DFT code warned that a state with a gap or unpaired electrons might lie lower, which wasn't pursued. Band edges are the bulk crystal's in the same functional, placed in the cell by the potential at its atoms. For the lower density, only each region's lowest site, and any undistorted rival of a distorted one, were relaxed again by r²SCAN in a wider cell, with spin where they had it and values on 3×3. The meshes leave a change of under about 0.03 eV between the densities unresolved. A site has spin only where a moment is given. Nothing has spin–orbit coupling.", "check_against_measurements": "This method failed its check against measurements: r²SCAN missed 14 segregation and partition energies at silicides and germanides by 0.46 eV (root mean square), against 0.28 eV for guessing zero, though nearly all of those rest on one study each and about half weren't at equilibrium. Its shifts at the lowest site missed 22 measured changes in the effective barrier, mostly at unknown densities of dopant, by 0.26 eV, against 0.29 eV for guessing no change, and had the right sign for only 11 of the 15 that were 0.1 eV or more. No measurement tested the segregation energy from the semiconductor's interior, which site is lowest, the barriers themselves, or any value in HSE06 or at the lower density.", "numerical_checks": "In 24 cases at contacts, r²SCAN single points in VASP came within 0.08 eV of our DFT code's for one segregation energy each and any shift, and a finer k-mesh moved those by up to 0.04 eV. A longer search found no lower site for that energy but for a form of Se in Si that only a dense sheet can take. A slab thinner by a fifth moved four dopants' energies at one contact by up to 0.07 eV from the semiconductor's interior and 0.13 eV from the metal's.", "limits": "This is one ordered interface at 0 K, with one dopant atom in each cell. It has no steps, dislocations, vacancies, clusters or second phases, which can dominate a real sample, and nothing tests whether so much of the dopant would dissolve.", "interface": "Calculated figures here are r²SCAN's, unless another method is named. Y₃Si₅ (AlB₂ type with ordered vacancies, space group P-62m, with a = 6.64 and c = 4.16 Å before straining) is laid with its (0001) face on Si(111), and its [−1 0 1 0] direction along the semiconductor's [1 0 −1]. The semiconductor has r²SCAN's own lattice, and the contact is strained to fit it, by +0.4% both along that direction and across it. This orientation was picked because it fits a small cell, and needn't be the one in which a real film grows. The Si ends in a plane of 6 Si. The next plane has 6 Y, and the one over it 10 Si. The bonds from the semiconductor to the contact, up to 1.2 times the sum of the covalent radii, are 24 Si–Y of 3.02 to 3.09 Å. The slab has 29 Å of the semiconductor under 14 Å of the contact. The contact's far face is held on the strained crystal's sites, and is bare. Hydrogen closes every bond of the semiconductor's far face. The learned potential PET-MAD searched over where each crystal ends and how the two lie, with single atoms of Y and Si added or removed, and r²SCAN relaxed 4 of its lowest structures. The lowest of those was taken. Short anneals with that potential then found no lower arrangement of the same atoms. The search may have missed a lower structure, and kept only abrupt ones, so any mixing or further reaction of the two crystals is left out. The structure wasn't compared with a measured one.", "definitions": "The segregation energy is that of the cell with Ga on the lowest site found at the interface, less that with it on the lowest found in one side's interior, both in place of Si. It is negative where the dopant prefers the interface, which reaches from about 4.5 Å under the boundary to 4.1 Å over it. The boundary is the height at which Si, below, meets Y₃Si₅. The energies in sites count from that lowest site at the interface. Every cell is neutral and has one dopant, so in an interior too the dopants form a sheet. Its carriers can pass to the other side, 1 to 2 nm away, so that reference isn't a bulk crystal's at a set Fermi level. The shift is the doped cell's barrier for electrons less the clean cell's, from the electrostatic potential at the deep atoms of each side, so that it includes any band bending in the first 1 to 2 nm. The barrier for holes changes by as much the other way. A barrier lies between the Fermi level and a band edge of bulk Si, and is negative where the Fermi level is in that band. Ga was also tried in place of Y or as an interstitial, with DFT only where the potential put that near the lowest. Sites that replace different atoms are compared at the chemical potentials that the crystals Si and Y₃Si₅ set.", "warnings": ["Some of these results are doubtful; see the notes after them."], "dopant_density_in_1e14_per_cm2": 1.3, "segregation_energy_eV": {"from the interior of Si": {"r2SCAN": -0.82, "HSE06": -1.0}, "from the interior of Y₃Si₅": {"r2SCAN": 0.07, "HSE06": 0.07}}, "electron_barrier_shift_eV": {"r2SCAN": 0.22, "HSE06": 0.27}, "lowest_site_at_the_interface": {"relaxed_in": "r2SCAN", "place": "the second atomic layer of Si", "sort": "in place of Si", "height_over_the_boundary_A": -2.0, "neighbours": "4 Si at 2.36 to 2.47 Å and 1 Y at 2.97 Å", "replaces_atom": 105}, "partition_energy_eV": {"inside Y₃Si₅ less inside Si": {"r2SCAN": -0.89, "HSE06": -1.07}}, "barriers_eV": {"r2SCAN": {"clean": {"for electrons": 0.1, "for holes": 0.68}, "doped": {"for electrons": 0.32, "for holes": 0.46}}, "HSE06": {"clean": {"for electrons": 0.19, "for holes": 0.96}, "doped": {"for electrons": 0.46, "for holes": 0.69}}}, "at_a_lower_density_in_r2SCAN": {"dopant_density_in_1e14_per_cm2": 0.65, "segregation_energy_eV": {"from the interior of Si": -0.72, "from the interior of Y₃Si₅": 0.03}, "electron_barrier_shift_eV": 0.11, "neighbours_at_the_interface": "4 Si at 2.36 to 2.47 Å and 1 Y at 2.97 Å"}, "sites": [{"relaxed_in": "r2SCAN", "place": "the interior of Si", "sort": "in place of Si", "height_over_the_boundary_A": -14.5, "neighbours": "4 Si at 2.38 to 2.39 Å", "replaces_atom": 52, "counts_as_the_interface": false, "energy_eV": {"r2SCAN": 0.82, "HSE06": 1.0}, "raises_the_upper_ends_levels_against_the_lowers_by_eV": {"r2SCAN": -0.73}}, {"relaxed_in": "r2SCAN", "place": "the sixth atomic layer of Si", "sort": "in place of Si", "height_over_the_boundary_A": -8.2, "neighbours": "4 Si at 2.37 to 2.39 Å", "replaces_atom": 56, "counts_as_the_interface": false, "energy_eV": {"r2SCAN": 0.65}, "raises_the_upper_ends_levels_against_the_lowers_by_eV": {"r2SCAN": -0.67}}, {"relaxed_in": "r2SCAN", "place": "the third atomic layer of Si", "sort": "in place of Si", "height_over_the_boundary_A": -4.3, "neighbours": "4 Si at 2.37 to 2.39 Å", "replaces_atom": 104, "counts_as_the_interface": true, "energy_eV": {"r2SCAN": 0.36, "HSE06": 0.4}, "electron_barrier_shift_eV": {"r2SCAN": 0.52, "HSE06": 0.63}}, {"relaxed_in": "r2SCAN", "place": "the second atomic layer of Si", "sort": "in place of Si", "height_over_the_boundary_A": -2.0, "neighbours": "4 Si at 2.36 to 2.47 Å and 1 Y at 2.97 Å", "replaces_atom": 105, "counts_as_the_interface": true, "energy_eV": {"r2SCAN": 0.0, "HSE06": 0.0}, "electron_barrier_shift_eV": {"r2SCAN": 0.22, "HSE06": 0.27}}, {"relaxed_in": "r2SCAN", "place": "the first atomic layer of Si", "sort": "in place of Si", "height_over_the_boundary_A": -1.0, "neighbours": "3 Si at 2.43 to 2.45 Å and 3 Y at 2.99 to 3.07 Å", "replaces_atom": 106, "counts_as_the_interface": true, "energy_eV": {"r2SCAN": 0.17}, "electron_barrier_shift_eV": {"r2SCAN": 0.16}}, {"relaxed_in": "r2SCAN", "place": "the second atomic layer of Y₃Si₅", "sort": "in place of Si", "height_over_the_boundary_A": 3.0, "neighbours": "3 Si at 2.43 to 2.44 Å and 6 Y at 2.96 to 3.08 Å", "replaces_atom": 121, "counts_as_the_interface": true, "energy_eV": {"r2SCAN": 0.07}, "electron_barrier_shift_eV": {"r2SCAN": 0.0}}, {"relaxed_in": "r2SCAN", "place": "the second atomic layer of Y₃Si₅", "sort": "in place of Si", "height_over_the_boundary_A": 3.1, "neighbours": "4 Si at 2.50 to 3.08 Å and 6 Y at 2.95 to 3.40 Å", "replaces_atom": 118, "counts_as_the_interface": true, "energy_eV": {"r2SCAN": 0.06, "HSE06": 0.05}, "electron_barrier_shift_eV": {"r2SCAN": -0.01, "HSE06": -0.01}}, {"relaxed_in": "r2SCAN", "place": "the interface", "sort": "as an interstitial", "height_over_the_boundary_A": 3.1, "neighbours": "4 Si at 2.44 to 3.00 Å and 6 Y at 2.93 to 3.37 Å", "largest_move_of_another_atom_A": 1.9, "counts_as_the_interface": true, "energy_eV": {"r2SCAN": 0.3}, "electron_barrier_shift_eV": {"r2SCAN": -0.08}}, {"relaxed_in": "r2SCAN", "place": "the interior of Y₃Si₅", "sort": "in place of Si", "height_over_the_boundary_A": 7.2, "neighbours": "3 Si at 2.42 Å and 6 Y at 3.01 to 3.03 Å", "replaces_atom": 152, "counts_as_the_interface": false, "energy_eV": {"r2SCAN": -0.03}}, {"relaxed_in": "r2SCAN", "place": "the interior of Y₃Si₅", "sort": "in place of Si", "height_over_the_boundary_A": 7.2, "neighbours": "4 Si at 2.48 to 3.11 Å and 6 Y at 3.00 to 3.32 Å", "replaces_atom": 149, "counts_as_the_interface": false, "energy_eV": {"r2SCAN": -0.07, "HSE06": -0.07}}], "change_in_an_electrons_potential_energy": {"about": "In r²SCAN, with the dopant on that lowest site: the median over the other atoms in slices of 4 Å, against the deep atoms of Si.", "height_over_the_boundary_A": [-30, -27, -22, -17, -14, -10, -6, -1, 2, 6, 11, 15], "eV": [0.0, 0.0, 0.0, 0.0, 0.0, 0.01, -0.01, 0.0, -0.22, -0.23, -0.22, -0.22]}, "structures": {"about": "Cartesian positions in Å, both relaxed in r²SCAN. The doped one has the lowest site at the interface, and began from PET-MAD's relaxed structure. Atoms count from 1.", "cell": [[0.0, 6.6678, 0.0], [-11.5489, 0.0, 0.0], [0.0, 0.0, 60.2262]], "boundary_z": 38.19, "held_atoms": [1, 2, 8, 9, 15, 16, 22, 23, 29, 30, 36, 37, 43, 44, 45, 46, 47, 48, 162, 163, 164, 165, 166, 167, 168, 169, 183, 184, 185, 186, 187, 188, 189, 190], "clean": ["Si -1.926 3.339 7.995", "Si -0.001 4.450 8.755", "Si 0.000 4.450 11.110", "Si -9.624 5.561 11.897", "Si -9.623 5.561 14.254", "Si -7.699 0.004 15.040", "Si -7.698 0.004 17.397", "Si -3.851 0.005 7.995", "Si -1.926 1.116 8.755", "Si -1.925 1.116 11.110", "Si 0.000 2.227 11.897", "Si 0.001 2.227 14.254", "Si -9.623 3.338 15.040", "Si -9.623 3.338 17.397", "Si -9.625 3.339 7.995", "Si -7.700 4.450 8.755", "Si -7.699 4.450 11.110", "Si -5.774 5.561 11.897", "Si -5.774 5.561 14.254", "Si -3.849 0.004 15.040", "Si -3.848 0.004 17.397", "Si -0.001 0.005 7.995", "Si -9.625 1.116 8.755", "Si -9.624 1.116 11.110", "Si -7.699 2.227 11.897", "Si -7.699 2.227 14.254", "Si -5.774 3.338 15.040", "Si -5.773 3.338 17.397", "Si -5.775 3.339 7.995", "Si -3.850 4.450 8.755", "Si -3.850 4.450 11.110", "Si -1.925 5.561 11.897", "Si -1.924 5.561 14.254", "Si 0.001 0.004 15.040", "Si 0.001 0.004 17.397", "Si -7.700 0.005 7.995", "Si -5.776 1.116 8.755", "Si -5.775 1.116 11.110", "Si -3.850 2.227 11.897", "Si -3.849 2.227 14.254", "Si -1.924 3.338 15.040", "Si -1.923 3.338 17.397", "H -1.925 3.338 6.500", "H -3.851 0.006 6.500", "H -9.625 3.338 6.500", "H -0.001 0.005 6.500", "H -5.775 3.339 6.500", "H -7.701 0.005 6.500", "Si -5.773 1.115 18.184", "Si -5.772 1.115 20.541", "Si -3.848 2.226 21.327", "Si -3.847 2.226 23.685", "Si -1.922 3.337 24.471", "Si -1.921 3.337 26.828", "Si 0.004 4.448 27.614", "Si -11.545 4.448 29.972", "Si -9.620 5.558 30.758", "Si -7.698 4.449 18.184", "Si -7.697 4.449 20.541", "Si -5.772 5.560 21.327", "Si -5.772 5.560 23.685", "Si -3.847 0.003 24.471", "Si -3.846 0.003 26.829", "Si -1.921 1.114 27.614", "Si -1.921 1.114 29.972", "Si 0.004 2.225 30.758", "Si -1.923 1.115 18.184", "Si -1.923 1.115 20.541", "Si 0.002 2.226 21.327", "Si 0.003 2.226 23.685", "Si -9.621 3.337 24.471", "Si -9.621 3.337 26.829", "Si -7.696 4.448 27.614", "Si -7.695 4.448 29.972", "Si -5.770 5.558 30.758", "Si -3.848 4.449 18.184", "Si -3.848 4.449 20.541", "Si -1.923 5.560 21.327", "Si -1.922 5.560 23.685", "Si 0.003 0.003 24.471", "Si 0.003 0.003 26.829", "Si -9.621 1.114 27.614", "Si -9.620 1.114 29.972", "Si -7.695 2.225 30.756", "Si -9.623 1.115 18.184", "Si -9.622 1.115 20.541", "Si -7.697 2.226 21.327", "Si -7.697 2.226 23.685", "Si -5.772 3.337 24.471", "Si -5.771 3.337 26.829", "Si -3.846 4.448 27.614", "Si -3.846 4.447 29.972", "Si -1.921 5.559 30.756", "Si 0.001 4.449 18.184", "Si 0.002 4.449 20.541", "Si -9.622 5.560 21.327", "Si -9.621 5.560 23.685", "Si -7.696 0.003 24.471", "Si -7.696 0.003 26.828", "Si -5.771 1.114 27.614", "Si -5.770 1.114 29.972", "Si -3.846 2.225 30.758", "Si -5.770 5.557 33.117", "Si -3.844 6.668 33.892", "Si -3.843 6.671 36.235", "Si -1.920 1.111 37.129", "Si -1.920 5.558 33.113", "Si 0.004 6.668 33.892", "Si -11.545 6.671 36.235", "Si -9.614 1.116 37.134", "Si -3.845 2.224 33.117", "Si -1.920 3.336 33.891", "Si -1.920 3.338 36.233", "Si 0.000 4.450 37.134", "Y -11.506 0.024 39.259", "Y -3.881 0.023 39.259", "Y -1.919 3.292 39.259", "Si -9.343 1.272 41.312", "Si -6.043 1.271 41.312", "Si -1.919 0.796 41.310", "Si -3.844 2.220 41.227", "Si -11.543 2.221 41.227", "Y -11.438 0.060 43.353", "Y -3.948 0.059 43.353", "Y -1.919 3.213 43.356", "Si -11.544 2.224 33.117", "Si -9.618 3.334 33.892", "Si -9.618 3.337 36.235", "Si -7.694 4.445 37.129", "Si -7.695 2.224 33.113", "Si -5.771 3.334 33.892", "Si -5.770 3.337 36.235", "Si -3.839 4.450 37.134", "Si -9.620 5.557 33.117", "Si -7.695 0.002 33.891", "Si -7.694 0.004 36.233", "Si -5.774 1.116 37.134", "Y -5.732 3.357 39.259", "Y -9.656 3.358 39.259", "Y -7.694 6.626 39.259", "Si -3.569 4.605 41.312", "Si -0.269 4.606 41.312", "Si -7.694 4.129 41.310", "Si -9.618 5.555 41.227", "Si -5.769 5.554 41.227", "Y -5.664 3.393 43.353", "Y -9.723 3.394 43.353", "Y -7.693 6.547 43.356", "Si -3.569 4.603 45.432", "Si -0.268 4.604 45.432", "Si -7.693 4.135 45.438", "Si -9.620 5.554 45.422", "Si -5.766 5.553 45.422", "Y -5.667 3.388 47.500", "Y -9.718 3.389 47.500", "Y -7.692 6.550 47.497", "Si -3.565 4.604 49.577", "Si -0.271 4.605 49.577", "Si -7.692 4.119 49.581", "Si -9.618 5.551 49.599", "Si -5.767 5.551 49.599", "Y -5.673 3.384 51.653", "Y -9.710 3.384 51.653", "Y -7.692 6.556 51.653", "Si -3.569 4.599 53.726", "Si -0.265 4.599 53.726", "Si -7.692 4.126 53.726", "Si -9.617 5.553 53.726", "Si -5.767 5.553 53.726", "Si -9.343 1.270 45.432", "Si -6.042 1.269 45.432", "Si -1.918 0.801 45.438", "Si -3.845 2.219 45.422", "Si -11.540 2.220 45.422", "Y -11.441 0.055 47.500", "Y -3.944 0.055 47.500", "Y -1.918 3.217 47.497", "Si -9.339 1.271 49.577", "Si -6.045 1.270 49.577", "Si -1.917 0.785 49.581", "Si -3.843 2.217 49.599", "Si -11.541 2.217 49.599", "Y -11.447 0.050 51.653", "Y -3.936 0.050 51.653", "Y -1.917 3.222 51.653", "Si -9.344 1.265 53.726", "Si -6.040 1.265 53.726", "Si -1.917 0.792 53.726", "Si -3.842 2.219 53.726", "Si -11.541 2.219 53.726"], "doped": ["Si -1.926 3.339 7.969", "Si -0.001 4.450 8.729", "Si 0.000 4.449 11.084", "Si -9.624 5.560 11.871", "Si -9.624 5.560 14.228", "Si -7.699 0.003 15.015", "Si -7.698 0.002 17.373", "Si -3.851 0.005 7.969", "Si -1.926 1.116 8.729", "Si -1.925 1.116 11.084", "Si 0.000 2.226 11.871", "Si 0.001 2.226 14.229", "Si -9.623 3.337 15.015", "Si -9.623 3.336 17.373", "Si -9.625 3.339 7.969", "Si -7.700 4.450 8.729", "Si -7.699 4.449 11.084", "Si -5.775 5.560 11.871", "Si -5.774 5.560 14.228", "Si -3.849 0.003 15.015", "Si -3.848 0.002 17.372", "Si -0.001 0.005 7.969", "Si -9.625 1.116 8.729", "Si -9.624 1.116 11.084", "Si -7.699 2.226 11.871", "Si -7.699 2.226 14.229", "Si -5.774 3.337 15.015", "Si -5.773 3.336 17.373", "Si -5.775 3.339 7.969", "Si -3.850 4.450 8.729", "Si -3.850 4.449 11.084", "Si -1.925 5.560 11.871", "Si -1.924 5.560 14.228", "Si 0.001 0.003 15.015", "Si 0.001 0.002 17.373", "Si -7.700 0.005 7.969", "Si -5.776 1.116 8.729", "Si -5.775 1.116 11.084", "Si -3.850 2.226 11.871", "Si -3.849 2.226 14.228", "Si -1.924 3.337 15.015", "Si -1.924 3.336 17.373", "H -1.925 3.338 6.474", "H -3.851 0.006 6.474", "H -9.625 3.338 6.474", "H -0.001 0.005 6.475", "H -5.775 3.339 6.474", "H -7.701 0.005 6.474", "Si -5.773 1.113 18.159", "Si -5.772 1.113 20.517", "Si -3.848 2.224 21.303", "Si -3.847 2.224 23.661", "Si -1.922 3.334 24.448", "Si -1.921 3.334 26.806", "Si 0.006 4.443 27.589", "Si -11.542 4.442 29.946", "Si -9.620 5.554 30.739", "Si -7.698 4.447 18.159", "Si -7.697 4.447 20.517", "Si -5.772 5.558 21.304", "Si -5.772 5.558 23.663", "Si -3.847 0.002 24.448", "Si -3.846 0.002 26.806", "Si -1.921 1.112 27.595", "Si -1.922 1.111 29.955", "Si 0.003 2.222 30.742", "Si -1.924 1.113 18.159", "Si -1.923 1.113 20.517", "Si 0.002 2.223 21.303", "Si 0.002 2.223 23.660", "Si -9.621 3.333 24.445", "Si -9.620 3.331 26.802", "Si -7.698 4.443 27.589", "Si -7.698 4.443 29.946", "Si -5.776 5.550 30.733", "Si -3.848 4.447 18.159", "Si -3.848 4.447 20.517", "Si -1.923 5.558 21.304", "Si -1.922 5.558 23.663", "Si 0.003 0.001 24.449", "Si 0.004 0.000 26.808", "Si -9.621 1.111 27.596", "Si -9.620 1.110 29.956", "Si -7.694 2.222 30.739", "Si -9.623 1.113 18.159", "Si -9.622 1.113 20.517", "Si -7.697 2.223 21.303", "Si -7.696 2.223 23.660", "Si -5.772 3.334 24.448", "Si -5.771 3.334 26.806", "Si -3.846 4.447 27.589", "Si -3.846 4.449 29.945", "Si -1.915 5.551 30.730", "Si 0.001 4.447 18.159", "Si 0.002 4.447 20.517", "Si -9.622 5.558 21.304", "Si -9.621 5.557 23.662", "Si -7.697 0.001 24.449", "Si -7.696 0.000 26.808", "Si -5.771 1.111 27.595", "Si -5.769 1.110 29.954", "Si -3.846 2.231 30.735", "Si -5.762 5.553 33.089", "Si -3.843 6.664 33.855", "Ga -3.841 6.658 36.218", "Si -1.870 1.123 37.157", "Si -1.927 5.553 33.086", "Si -0.004 6.662 33.873", "Si -11.542 6.679 36.223", "Si -9.616 1.110 37.107", "Si -3.845 2.214 33.092", "Si -1.927 3.334 33.882", "Si -1.914 3.321 36.236", "Si 0.007 4.458 37.111", "Y -11.471 0.045 39.243", "Y -3.897 0.024 39.192", "Y -1.909 3.257 39.243", "Si -9.337 1.277 41.307", "Si -6.046 1.268 41.308", "Si -1.918 0.783 41.302", "Si -3.841 2.213 41.213", "Si -11.543 2.220 41.230", "Y -11.441 0.060 43.353", "Y -3.946 0.059 43.352", "Y -1.919 3.217 43.353", "Si -11.549 2.222 33.105", "Si -9.618 3.330 33.871", "Si -9.614 3.337 36.219", "Si -7.694 4.458 37.107", "Si -7.688 2.222 33.101", "Si -5.764 3.332 33.882", "Si -5.776 3.316 36.237", "Si -3.842 4.386 37.163", "Si -9.620 5.557 33.102", "Si -7.687 -0.004 33.871", "Si -7.699 0.016 36.220", "Si -5.822 1.123 37.157", "Y -5.722 3.352 39.242", "Y -9.679 3.374 39.246", "Y -7.700 6.604 39.241", "Si -3.564 4.603 41.301", "Si -0.267 4.607 41.304", "Si -7.693 4.133 41.313", "Si -9.615 5.559 41.224", "Si -5.764 5.552 41.207", "Y -5.663 3.393 43.350", "Y -9.718 3.394 43.354", "Y -7.692 6.548 43.353", "Si -3.569 4.603 45.430", "Si -0.269 4.605 45.431", "Si -7.692 4.135 45.437", "Si -9.619 5.555 45.420", "Si -5.765 5.554 45.417", "Y -5.665 3.391 47.499", "Y -9.718 3.389 47.498", "Y -7.692 6.549 47.496", "Si -3.564 4.605 49.576", "Si -0.271 4.605 49.576", "Si -7.692 4.119 49.581", "Si -9.618 5.551 49.598", "Si -5.766 5.552 49.598", "Y -5.673 3.384 51.653", "Y -9.710 3.384 51.653", "Y -7.692 6.556 51.653", "Si -3.569 4.599 53.726", "Si -0.265 4.599 53.726", "Si -7.692 4.126 53.726", "Si -9.617 5.553 53.726", "Si -5.767 5.553 53.726", "Si -9.342 1.270 45.429", "Si -6.045 1.271 45.429", "Si -1.918 0.804 45.432", "Si -3.847 2.220 45.418", "Si -11.540 2.222 45.421", "Y -11.441 0.056 47.498", "Y -3.944 0.056 47.498", "Y -1.918 3.215 47.494", "Si -9.339 1.271 49.576", "Si -6.044 1.271 49.576", "Si -1.917 0.783 49.580", "Si -3.843 2.218 49.598", "Si -11.541 2.218 49.599", "Y -11.447 0.050 51.653", "Y -3.936 0.050 51.653", "Y -1.917 3.222 51.653", "Si -9.344 1.265 53.726", "Si -6.040 1.265 53.726", "Si -1.917 0.792 53.726", "Si -3.842 2.219 53.726", "Si -11.541 2.219 53.726"]}, "notes_on_the_results": {"warnings": ["In r²SCAN a site in the second atomic layer of Y₃Si₅ is only 0.06 eV over the interface's lowest and gives a shift of −0.01 eV, so the shift hangs on which is taken.", "In r²SCAN a site in the second atomic layer of Y₃Si₅ is only 0.07 eV over the interface's lowest and gives a shift of +0.00 eV, so the shift hangs on which is taken.", "On some of the other sites r²SCAN's Fermi level reaches a band edge, which limits their shifts.", "In r²SCAN a site about halfway to the interior of Si differs from the like site there by −0.17 eV, so that reference depends on its depth or its neighbours.", "2 of the relaxed structures had rearranged the cell in a way that also lowers the clean one, and were set aside. So the clean structure isn't the lowest of its composition."]}, "run_times": ["r²SCAN relaxation in our DFT code, 28 runs (190 to 191 atoms): 155 to 474 s each on 16 vCPUs (AMD EPYC).", "search of the dopant's sites with the learned potential PET-MAD (190 atoms): 421 s on 16 vCPUs (Intel Xeon).", "r²SCAN single point in our DFT code, 27 runs (2 to 191 atoms): 3 to 401 s each on 16 vCPUs (AMD EPYC, Intel Xeon).", "HSE06 single point in our DFT code, 6 runs (190 atoms): 265 to 471 s each on 60 vCPUs (Intel Xeon).", "HSE06 single point in our DFT code, 6 runs (190 atoms): 190 to 230 s each on 32 vCPUs (AMD EPYC).", "r²SCAN relaxation in our DFT code, 4 runs (380 atoms): 235 to 315 s each on 32 vCPUs (AMD EPYC).", "r²SCAN single point in our DFT code, 4 runs (380 atoms): 298 to 411 s each on 32 vCPUs (AMD EPYC).", "r²SCAN band edges of a bulk crystal in our DFT code, 2 runs (2 atoms): 5 s each on 16 vCPUs (AMD EPYC).", "HSE06 band edges of a bulk crystal in our DFT code (2 atoms): 7 s on 16 vCPUs (AMD EPYC)."]}